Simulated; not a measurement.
{"formula": "Al2SiO5", "space_group": "P-1", "property": "band gap", "method": {"name": "HSE06, without phonons or spin–orbit coupling, but for the values that name the coupling", "program": "dft"}, "notes": ["HSE06's band edges were sought on its k-mesh, at points where the ground state's bands lie at or near their edges, and where its own levels pointed to a narrower gap. So a place that symmetry doesn't fix is usually taken from those bands, and is only rough.", "Coordinates of k are in the reciprocal axes of the conventional cell."], "structure": {"cell": {"a": 5.572, "b": 7.126, "c": 7.851, "alpha": 74, "beta": 89.97, "gamma": 78.88}, "sites": [["Al", "2i", 0.042, 0.3246, 0.296], ["Al", "2i", 0.1405, 0.9004, 0.3864], ["Al", "2i", 0.3357, 0.1115, 0.083], ["Al", "2i", 0.4504, 0.7028, 0.6988], ["Si", "2i", 0.2065, 0.7037, 0.065], ["Si", "2i", 0.3106, 0.2912, 0.6684], ["O", "2i", 0.0344, 0.2911, 0.0533], ["O", "2i", 0.0711, 0.2823, 0.5547], ["O", "2i", 0.1392, 0.8785, 0.6307], ["O", "2i", 0.1669, 0.8914, 0.1524], ["O", "2i", 0.2558, 0.4983, 0.2309], ["O", "2i", 0.2555, 0.501, 0.7249], ["O", "2i", 0.3192, 0.1224, 0.3151], ["O", "2i", 0.3711, 0.1094, 0.8532], ["O", "2i", 0.4353, 0.7167, 0.9354], ["O", "2i", 0.4549, 0.7249, 0.4546]], "relaxed_in": "r²SCAN", "starting_structure": "a measured one from the Crystallography Open Database"}, "values": {"band_gap_eV": 7.7, "gap_type": "indirect", "valence_top_at": "near k = (−0.19, 0.26, 0.22)", "conduction_bottom_at": "Γ", "least_direct_gap_eV": 7.82, "least_direct_gap_at": "Γ", "band_gap_with_spin_orbit_eV": 7.7}, "measured": ["Measured: band gap 9.4 eV (kyanite, 300 K, normal-incidence specular reflectance)."], "ground_state": {"method": "r²SCAN", "program": "dft", "energy_above_hull_meV_per_atom": 0, "band_gap_eV": 6.63, "magnetic_order": "none"}, "notes_on_the_results": {"notes": ["Spin–orbit coupling doesn't change the gap in r²SCAN on this structure, and so is taken not to change HSE06's."], "on_the_method": {"known_error": "In our tests on 19 crystals other than halides to which it gave over 6 eV, HSE06 missed the measured gap, mostly an edge of absorption, by 0.65 eV on average, and was usually too narrow."}}, "run_times": {"this_property": ["HSE06 single point with band energies (32 atoms, 24 k-points, bands at 1 k-point): 61 s on 16 vCPUs (AMD EPYC).", "r²SCAN+SOC single point with band energies (32 atoms, 36 k-points, with a search for the band edges): 8.9 min on 16 vCPUs (AMD EPYC).", "Together these used 2.6 vCPU-hours.", "Of these, the runs added for a study of the band edges with spin–orbit coupling used 2.4 vCPU-hours."]}}